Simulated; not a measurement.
{"formula": "CaEu2Cu2O6", "space_group": "C2/c", "property": "plasma frequency and Fermi velocity", "method": {"name": "r²SCAN+U (U = 3 eV on Cu)", "program": "The DFT code and BoltzTraP2 26.3.1", "known_error": "In our tests on 28 metals, its plasma frequencies missed the measured ones by 13% in the median and were mostly too high, most of all in the magnets Fe and FeSn, at 1.7 and 2.6 times the measured."}, "notes": ["BoltzTraP2 interpolated the bands from 613 irreducible k-points. The sums over the Fermi surface are at 300 K, without spin–orbit coupling. The plasma frequency is Drude's, unscreened. All electrons are taken to have one mean free path λ, which isn't calculated. Correlations that make electrons heavier are left out.", "These figures depend on the U, and this method can leave a real Mott insulator metallic.", "These are the figures of the magnetic order that is given, and can change much with that order.", "The remaining notes are on the crystal's structure and ground state.", "r²SCAN can make the volume of a compound of divalent Eu 5% too small. It also binds trivalent Eu too weakly, by about 0.6 eV for each Eu atom beyond its usual error, in our test against measurement.", "r²SCAN+U can choose the wrong magnetic order, or give one to a crystal that really has none."], "caution": "Some of these results are doubtful; see the notes after them.", "structure": {"cell": {"a": 15.362, "b": 6.139, "c": 6.094, "beta": 106.79}, "sites": [["Ca", "4e", 0, 0.0417, 0.25], ["Eu", "8f", 0.1958, 0.1869, 0.7196], ["Cu", "8f", 0.0818, 0.4091, 0.9963], ["O", "8f", 0.0417, 0.3014, 0.5391], ["O", "8f", 0.1251, 0.1139, 0.0317], ["O", "8f", 0.2031, 0.4861, 0.4803]], "relaxed_in": "r²SCAN+U (U = 3 eV on Cu)", "starting_structure": "a measured one from the Crystallography Open Database"}, "values": {"plasma_frequency_eV": 0.31, "rms_fermi_velocity_1e5_m_per_s": 0.62, "resistivity_times_mean_free_path_1e-16_ohm_m2": 402, "lowest_plasma_frequency_eV": 0.14, "highest_plasma_frequency_eV": 0.39, "resistivity_times_mean_free_path_along_best_axis_1e-16_ohm_m2": 271, "resistivity_times_mean_free_path_along_worst_axis_1e-16_ohm_m2": null, "spin_polarisation_of_current_percent": 100}, "ground_state": {"method": "r²SCAN+U", "program": "dft", "energy_above_hull_meV_per_atom": 36, "magnetic_order": "ferromagnetic", "kind_of_order_is_decided_in_this_method": false}, "notes_on_the_results": {"notes": ["The plasma frequency is 0.39 eV along b, 0.33 at 2° from a and 0.14 at 2° from the normal to the ab plane, with a root mean square of 0.31.", "The resistivity times λ is 271 × 10⁻¹⁶ Ω m² along b, 344 at 2° from a and 1200 at 2° from the normal to the ab plane, with a harmonic mean of 402. A product of over 999 isn't given as a value, since it is only rough, and the k-mesh's noise can make it far too low.", "The mean plasma frequency is 0.31 eV for the majority spin and 0.00 eV for the minority spin, which add in squares. In these sums the two spins have 0.12 and 0.00 states per eV and atom. With one relaxation time, the current's spin polarisation is 100%, in favour of the majority spin.", "A plasma frequency under 0.2 eV may be mostly the k-mesh's noise.", "r²SCAN+U puts europium's filled 4f states too high, so the real crystal may be a semiconductor, with no Fermi surface.", "In this method it has few carriers, whose number rests on a slight overlap of the bands, so these figures are only rough.", "The remaining notes are on the crystal's structure and ground state.", "Its Eu has a moment of about 6 μB, which marks it as trivalent, or nearly so. The real trivalent ion has no moment in its ground state, since its orbital moment, which is left out here, cancels its spin. r²SCAN+U also puts its one empty majority-spin 4f level at or just above the Fermi level, which closes any real gap or makes it far too narrow.", "The magnetic order is undecided, since the lowest states are too close to rank with confidence.", "r²SCAN puts europium's filled 4f states too high, which often closes a gap, and then makes its magnetic order unreliable. In that functional the crystal's electrons nearly fill whole bands, so the real one may well be a semiconductor."]}, "run_times": {"this_property": ["r²SCAN+U single point with band energies, 9 runs (22 atoms, 384 k-points, spin-polarised): from 73 s (bands at 204 k-points) to 2.2 min (bands at 160 k-points) on 16 vCPUs (AMD EPYC), summing to 15 min.", "BoltzTraP2, band interpolation and Boltzmann transport, 3 runs (22 atoms): from 3 s (8 bands, 85 irreducible k-points) to 4 s (9 bands, 613 irreducible k-points) on 4 vCPUs (AMD EPYC), summing to 10 s.", "Together these used 3.9 vCPU-hours."]}}